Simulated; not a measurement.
{"formula": "Ni3Rh2Pt3", "space_group": "Immm", "property": "relaxed structure and formation energy", "method": {"name": "r²SCAN", "program": "dft", "known_error": "On magnetic metals in our tests, it missed measured formation enthalpies by 0.08 eV per atom and volumes by 2% on average. Its competing phases and elements may have used any of our builds. Put on one zero, their energies agreed within 0.13 meV per atom in nine of ten, but about one magnetic run in fifty ended in another state."}, "notes": ["A learned potential took the relaxation's first steps, and DFT finished it. No distortion of lower symmetry was looked for, except any that an order of spins or orbitals brings, so the crystal may be unstable against one.", "The values with spin–orbit coupling rest on a further run, with no atom moved and the spins started along c. All the others leave it out.", "The hull is built from a list of measured and predicted phases of these elements, in the same method. Most of those were relaxed by a learned potential and then loosely by DFT, which in a few left the potential's cell as it was.", "In our tests the cohesive energies of 22 transition metals missed by 0.4 eV per atom on average, and a compound carries its elements' errors in proportion.", "The states at the Fermi level are averaged over about 0.1 eV.", "A label such as Ni1 counts that element's sites, in the structure's order.", "The formation energy is relative to ferromagnetic fcc Ni, fcc Rh and fcc Pt.", "Our list of phases has no other structure of this formula, so none was compared.", "The magnetic orders were compared without spin–orbit coupling, which is strong on Rh, and can change which is lowest.", "r²SCAN can give a metal moments that are too large, or that the real one lacks, and can choose the wrong order."], "values": {"formation_energy_eV_per_atom": -0.078, "energy_above_hull_meV_per_atom": 21, "cohesive_energy_eV_per_atom": 5.31, "band_gap_eV": 0.0, "states_at_fermi_level_per_eV_per_atom": 0.86, "unenhanced_sommerfeld_coefficient_mJ_per_K2_per_mol_of_atoms": 2.02, "density_g_per_cm3": 15.01, "volume_Å3_per_atom": 13.37, "magnetic_order": "ferromagnetic", "kind_of_order_is_decided_in_this_method": true, "net_moment_μB_per_formula_unit": 5.71, "formation_energy_with_spin_orbit_eV_per_atom": -0.074, "band_gap_with_spin_orbit_eV": 0.0, "states_at_fermi_level_with_spin_orbit_per_eV_per_atom": 0.91, "dimensions_of_bonding": 3, "is_polar": false, "nearest_neighbours_Å": {"Ni–Rh": 2.63, "Ni–Pt": 2.64}, "neighbours": {"Ni1": "8 Pt at 2.64 Å and 4 Ni at 2.70 Å [cuboctahedron]", "Ni2": "4 Rh (2 at 2.63 and 2 at 2.71 Å), 6 Pt (4 at 2.64 and 2 at 2.66 Å) and 2 Ni at 2.70 Å [cuboctahedron]", "Rh": "4 Ni (2 at 2.63 and 2 at 2.71 Å), 4 Rh at 2.64 Å and 4 Pt at 2.69 Å [cuboctahedron]", "Pt1": "8 Ni (4 at 2.64 and 4 at 2.66 Å) and 4 Pt at 2.68 Å [cuboctahedron]", "Pt2": "6 Ni at 2.64 Å, 2 Pt at 2.68 Å and 4 Rh at 2.69 Å [cuboctahedron]"}, "lowest_mixture_of_other_formulas": [{"formula": "NiPt", "space_group": "P4/mmm", "share_of_atoms": 0.75, "formation_energy_eV_per_atom": -0.132, "structure_is_from": "the Materials Project"}, {"formula": "Rh", "share_of_atoms": 0.25}], "energy_above_that_mixture_meV_per_atom": 21}, "structure": {"cell": {"a": 3.682, "b": 3.793, "c": 15.317}, "sites": [["Ni", "2a", 0, 0, 0], ["Ni", "4j", 0.5, 0, 0.3744], ["Rh", "4i", 0, 0, 0.2517], ["Pt", "2c", 0.5, 0.5, 0], ["Pt", "4j", 0.5, 0, 0.1234]], "relaxed_in": "r²SCAN", "before_relaxation": {"source": "a calculated one from the Alexandria database", "space_group": "Immm", "cell": {"a": 3.736, "b": 3.822, "c": 15.39}, "sites": [["Ni", "2a", 0, 0, 0], ["Ni", "4j", 0.5, 0, 0.3748], ["Rh", "4i", 0, 0, 0.2513], ["Pt", "2c", 0.5, 0.5, 0], ["Pt", "4j", 0.5, 0, 0.1236]]}}, "run_times": {"relaxation_and_ground_state": ["The learned potential PET-OMat, first guess at the structure, which DFT may not use (8 atoms): 7 s on 4 vCPUs (Intel Xeon).", "r²SCAN single point, 13 runs (8 atoms): from 11 s (72 k-points, spin-polarised) to 96 s (512 k-points, spin-polarised, light settings) on 4 vCPUs (AMD EPYC), summing to 9.2 min.", "r²SCAN single point (8 atoms, 784 k-points, spin-polarised): 13 s on 16 vCPUs (AMD EPYC).", "r²SCAN relaxation, 3 runs (8 atoms): from 12 s (384 k-points, 6 steps) to 15 s (1,125 k-points, 4 steps) on 16 vCPUs (AMD EPYC), summing to 40 s.", "r²SCAN single point with band energies (8 atoms, 784 k-points, bands at 327 k-points, spin-polarised): 24 s on 16 vCPUs (AMD EPYC).", "r²SCAN single point with density of states (8 atoms, 243 k-points, 1,944-point k-mesh for the density of states, spin-polarised): 17 s on 16 vCPUs (AMD EPYC).", "r²SCAN+SOC single point with density of states (8 atoms, 243 k-points, 1,944-point k-mesh for the density of states): 54 s on 16 vCPUs (AMD EPYC).", "Together these used 77 vCPU-minutes."]}}